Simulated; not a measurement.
{"formula": "Ti2P", "space_group": "P-62m", "property": "Bader charges", "method": {"name": "r²SCAN, with Bader's analysis of the density", "program": "our DFT code", "known_error": "In our tests on over 100 crystals, our DFT code's and VASP's mean charges of an element differed by 0.01 e in the median, and by about 0.3 e at most, in perchlorates, where our DFT code's match a calculation with all the electrons."}, "notes": ["Sites are numbered by element in the order of the structure's list, and are given only where an element's atoms differ by 0.05 e or more.", "A Bader charge is not an oxidation state: in a salt it's usually smaller, and in an alloy it also counts how the atoms share the space.", "Our own script averages the atoms' charges, and gives any maximum of the density on a bond between two like atoms of a non-metal or metalloid to those atoms.", "Electrons between the atoms, as in an electride, count as an atom's unless the density has a maximum there.", "The remaining notes are on the crystal's structure and ground state.", "A real form can lie above another if it is made at high pressure or temperature. DFT can also misrank two forms, as r²SCAN puts rutile above anatase, and hcp Co above bcc."], "caution": "The crystal's structure or ground state is in some doubt; see the notes after the results.", "structure": {"cell": {"a": 6.6, "c": 3.505}, "sites": [["Ti", "3f", 0.4079, 0, 0], ["Ti", "3g", 0.7462, 0, 0.5], ["P", "1a", 0, 0, 0], ["P", "2d", "1/3", "2/3", 0.5]], "relaxed_in": "r²SCAN", "starting_structure": "a calculated one from the Materials Project"}, "values": {"mean_charges_e": {"Ti": 1.08, "P": -2.16}, "charges_of_unlike_sites_e": {"Ti1": 1.11, "Ti2": 1.05, "P1": -2.33, "P2": -2.07}, "mean_basin_volumes_Å3": {"Ti": 11.3, "P": 21.5}}, "ground_state": {"method": "r²SCAN", "program": "our DFT code", "energy_above_hull_meV_per_atom": 13, "magnetic_order": "none"}, "notes_on_the_results": {"notes": ["The remaining notes are on the crystal's structure and ground state.", "The crystal lies 13 meV per atom above another structure of this formula, one from OQMD in space group Pnma."]}, "run_times": {"this_property": ["Our DFT code, r²SCAN single point with Bader charges (9 atoms, 896 k-points): 36 s on 4 vCPUs (Intel Xeon)."]}}